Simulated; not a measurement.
{"formula": "CaIrPd", "space_group": "Imma", "property": "optical response and colour of a metal", "method": {"name": "r²SCAN", "program": "dft", "known_error": "In our tests on 21 metals, its reflectance near 633 nm missed the measured one by 4 percentage points in the median, but by 19 to 28 in copper, TiN and AuAl₂, and in an earlier test by 38 in VN."}, "notes": ["The spectrum is that of independent particles, without local fields or spin–orbit coupling. The free electrons' damping isn't calculated, but taken as 0.1 eV. The transitions between bands are smeared by 0.1 eV, and their lifetimes, which would smooth peaks and dips, are left out.", "A reflectance is a flat surface's at normal incidence, and the colour is that of its mirror reflection in daylight. They and ε are means over polarisations. The film is free-standing and has that mean ε, and the sunlight is AM1.5G. The sphere is far smaller than the wavelength, and a value for a range is a mean over photon energy.", "The lowest plasmon is taken as the first energy at which ε₁ rises through zero with an ε₂ under 2, or under 5 if that zero is sharp. The strongest peak of energy loss can lie far higher. Over 8 eV ε₁ often grazes zero, so the plasmon can be many eV wide, and another zero could have counted. Its energy hasn't been tested against measurement."], "values": {"unscreened_plasma_energy_of_free_electrons_eV": 4.5, "least_unscreened_plasma_energy_over_polarisations_eV": 3.36, "polarisation_of_plasmon_and_onset": "along a", "lowest_plasmon_eV": 9.43, "interband_onset_eV": null, "reflectance_percent": {"450 nm": 59, "550 nm": 61, "633 nm": 64, "650 nm": 65}, "permittivity_at_633_nm": {"ε1": -8.6, "ε2": 21}, "interband_ε2": {"0.5 eV": 46, "0.75 eV": 35, "1 eV": 42, "1.25 eV": 41, "1.5 eV": 34, "2 eV": 20, "3 eV": 10, "5 eV": 5.3}, "plasmonic_quality_−ε1/ε2_at_633_nm": 0.41, "colour_CIELAB": {"L*": 82, "a*": 2, "b*": 2, "C*": 3}, "sunlight_absorbed_by_an_opaque_piece_percent": 37, "daylight_through_a_10_nm_film_percent": 23, "width_of_hyperbolic_range_eV": 0.0, "absorption_of_a_small_sphere_in_water_um2_per_um3": {"400 to 700 nm": 17, "700 to 1350 nm": 3.8}, "mean_interband_ε2_from_800_to_2500_nm": 39}, "structure": {"cell": {"a": 5.135, "b": 5.422, "c": 7.847}, "sites": [["Ca", "4e", 0, 0.25, 0.6197], ["Ir", "4c", 0.25, 0.25, 0.25], ["Pd", "4a", 0, 0, 0]], "relaxed_in": "r²SCAN", "starting_structure": "a calculated one from the Alexandria database"}, "ground_state": {"method": "r²SCAN", "program": "dft", "energy_above_hull_meV_per_atom": 48, "magnetic_order": "none"}, "notes_on_the_results": {"notes": ["The free electrons' plasma energy is 4.50 eV (5.9 along a, 3.4 along b and 3.8 along c). The plasmon is given for light polarised along a, where the crystal conducts best. With the transitions between bands, the lowest plasmon lies at 9.43 eV, where that polarisation's ε₁ rises through zero and ε₂, with the free electrons' part, is 1.8.", "For light polarised along a, the ε₂ of the transitions between bands is already over 1 at 0.3 eV, the lowest energy that is looked at, so no onset is given. A clear window, in which it stays under 1 just above the plasmon, is looked for only where the plasmon lies under 5 eV.", "At 633 nm, by axis, ε is −16 + 17i along a, 0.37 + 21i along b and −10 + 25i along c. Depending on the polarisation, it reflects 72% along a, 54% along b and 66% along c, a contrast of 18 points.", "The absorption of a small sphere of it in water has no strong, clear peak between 0.5 and 5 eV, but rises to 92 μm² per μm³ by 5 eV. The sphere's plasmon needs ε₁ near −3.5 and a small ε₂.", "From 0.72 eV to 2.07 eV, ε₁ is negative for one polarisation and positive for another, and that is the widest of several such stretches. But to count as hyperbolic it has to be larger in size than ε₂ in both, and no such range is 0.05 eV wide. Within that stretch it comes nearest at 1.20 eV, where ε is −20 + 57i along a, 4.0 + 30i along b and 14 + 40i along c."]}, "run_times": {"this_property": ["r²SCAN single point with independent-particle optics (6 atoms, 576 k-points, 288-point k-mesh for the optics, 109 bands, k·p interpolation between the k-points): 59 s on 4 vCPUs (AMD EPYC)."]}}